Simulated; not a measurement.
{"formula": "La6P2NSe3", "space_group": "C2/m", "property": "electric field gradients and quadrupole couplings", "method": {"name": "r²SCAN+rVV10", "program": "dft", "known_error": "In our tests on 74 crystals, 83 quadrupole couplings of various elements lay typically 10% from the measured ones, and within 25% four times in five, though small ones can be far off."}, "notes": ["The gradients are for atoms at rest. Vzz is the tensor's principal value of largest size. A coupling is the size of eQVzz/h, for the isotope's tabulated quadrupole moment Q (Stone, IAEA, INDC(NDS)-0833, 2021). A site's number counts its element's sites in the structure's order."], "caution": "Some of these results are doubtful; see the notes after them.", "structure": {"cell": {"a": 7.209, "b": 12.465, "c": 7.397, "beta": 108.99}, "sites": [["La", "4i", 0.2381, 0, 0.7756], ["La", "8j", 0.2299, 0.1563, 0.2214], ["P", "4g", 0, 0.334, 0], ["N", "2a", 0, 0, 0], ["Se", "2d", 0, 0.5, 0.5], ["Se", "4h", 0, 0.1731, 0.5]], "relaxed_in": "r²SCAN+rVV10", "starting_structure": "a calculated one from the Alexandria database"}, "values": {"sites": {"La1": {"Vzz_1e21_V_per_m2": 3.68, "asymmetry": 0.04, "isotope": "139La", "quadrupole_coupling_size_MHz": 18.3, "highest_NQR_line_MHz": 3.92}, "La2": {"Vzz_1e21_V_per_m2": 3.16, "asymmetry": 0.09, "isotope": "139La", "quadrupole_coupling_size_MHz": 15.7, "highest_NQR_line_MHz": 3.37}, "P": {"Vzz_1e21_V_per_m2": 0.46, "asymmetry": 0.03}, "N": {"Vzz_1e21_V_per_m2": 0.34, "asymmetry": 0.41, "Vzz_axis": "along c", "isotope": "14N", "quadrupole_coupling_size_MHz": 0.169, "highest_NQR_line_MHz": 0.144}, "Se1": {"Vzz_1e21_V_per_m2": 3.23, "asymmetry": 0.74}, "Se2": {"Vzz_1e21_V_per_m2": -1.56, "asymmetry": 0.42}}}, "ground_state": {"method": "r²SCAN+rVV10", "program": "dft", "energy_above_hull_meV_per_atom": 46, "magnetic_order": "none"}, "notes_on_the_results": {"notes": ["At N, a coarser mesh of k-points changes the gradient by 7%.", "By Löwdin's projections, N's p orbital along the axis of Vzz holds 1.38 electrons, and the two across it 1.38 each on average. These counts move charge from anions to cations, so they compare only between sites with like neighbours, and to about 0.03 electron. In our tests an imbalance of under 0.2 electron followed the gradient poorly.", "At La1, La2, P, Se1 and Se2, a coarser mesh of k-points may change the gradient by up to a quarter, or by 0.04 × 10²¹ V/m² where it is small."]}, "run_times": {"this_property": ["r²SCAN+rVV10 single point with electric field gradients, 2 runs (12 atoms): 17 s (288 k-points) and 30 s (600 k-points) on 16 vCPUs (AMD EPYC).", "r²SCAN+rVV10 single point (12 atoms, 288 k-points): 32 s on 16 vCPUs (AMD EPYC).", "Together these used 21 vCPU-minutes."]}}